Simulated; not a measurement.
{"formula": "Co2O(PO4)", "space_group": "C2/c", "property": "band gap", "method": {"name": "HSE06, without phonons or spin–orbit coupling", "program": "dft", "known_error": "In our tests on 44 magnetic insulators of 3d metals, HSE06 missed the measured gap, mostly an edge of absorption, by 0.7 eV on average, and was usually too wide."}, "notes": ["Coordinates of k are in the reciprocal axes of the conventional cell.", "The remaining notes are on the crystal's structure and ground state.", "r²SCAN+U can choose the wrong magnetic order, or give one to a crystal that really has none."], "structure": {"cell": {"a": 7.55, "b": 7.575, "c": 6.999, "beta": 120.05}, "sites": [["Co", "4a", 0, 0, 0], ["Co", "4c", 0.25, 0.25, 0], ["P", "4e", 0, 0.381, 0.25], ["O", "4e", 0, 0.9049, 0.25], ["O", "8f", 0.0322, 0.2614, 0.0927], ["O", "8f", 0.1878, 0.4978, 0.8664]], "relaxed_in": "r²SCAN+U (U = 2.3 eV on Co)", "starting_structure": "a calculated one from the Materials Project"}, "values": {"band_gap_eV": 2.29, "gap_type": "indirect", "valence_top_at": "zone-boundary point k = (0, 1, 0)", "conduction_bottom_at": "zone-boundary point k = (0.5, 0.5, −0.5)", "least_direct_gap_eV": 2.33, "least_direct_gap_at": "zone-boundary point k = (0.5, 0.5, −0.5)", "sizes_of_the_largest_moments_within_atomic_spheres_μB": {"Co": 3.03}}, "ground_state": {"method": "r²SCAN+U", "program": "dft", "energy_above_hull_meV_per_atom": 20, "band_gap_eV": 1.27, "magnetic_order": "antiferromagnetic", "kind_of_order_is_decided_in_this_method": false}, "run_times": {"this_property": ["HSE06 single point with band energies (16 atoms, 45 k-points, bands at 7 k-points, spin-polarised): 66 s on 16 vCPUs (AMD EPYC)."]}}